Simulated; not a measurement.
{"formula": "BiTeI", "space_group": "P2_1/m", "property": "relaxed structure and formation energy", "method": {"name": "r²SCAN+rVV10", "program": "dft", "known_error": "On layered crystals in our tests, it missed measured formation enthalpies by 0.08 eV per atom and volumes by 1.9% on average. Its competing phases and elements may have used any of our builds. Put on one zero, their energies agreed within 0.13 meV per atom in nine of ten, but about one magnetic run in fifty ended in another state."}, "notes": ["A learned potential took the relaxation's first steps, and DFT finished it. No distortion of lower symmetry was looked for, except any that an order of spins or orbitals brings, so the crystal may be unstable against one.", "The values with spin–orbit coupling rest on a further run, with no atom moved. All the others leave it out. In our tests on four compounds of Pb, formation energies lay 0.12 eV per atom below measured enthalpies on average without the coupling, and 0.03 below with it.", "The hull is built from a list of measured and predicted phases of these elements, in the same method. Most of those were relaxed by a learned potential and then loosely by DFT, which in a few left the potential's cell as it was.", "Without spin–orbit coupling, which lowers free atoms of Tl, Pb, Bi and Po, the cohesive energy is too high.", "The formation energy is relative to rhombohedral Bi, trigonal Te and solid I₂.", "Without spin–orbit coupling, the gap in r²SCAN+rVV10 of a compound of Pb, Bi or Po can be far wider than the real one, as it is in PbTe and Bi₂Te₃.", "With spin–orbit coupling a gap in r²SCAN+rVV10 is usually too narrow, so it needn't be nearer the real one than the gap without."], "structure": {"cell": {"a": 6.97, "b": 4.36, "c": 7.677, "beta": 90.81}, "sites": [["Bi", "2e", 0.0129, 0.25, 0.2288], ["Te", "2e", 0.7359, 0.25, 0.9208], ["I", "2e", 0.273, 0.25, 0.5887]], "relaxed_in": "r²SCAN+rVV10", "before_relaxation": {"source": "a calculated one from the Alexandria database", "space_group": "P2_1/m", "cell": {"a": 7.495, "b": 4.424, "c": 7.801, "beta": 91.47}, "sites": [["Bi", "2e", 0.0096, 0.25, 0.2294], ["Te", "2e", 0.7562, 0.25, 0.9168], ["I", "2e", 0.2549, 0.25, 0.5907]]}}, "values": {"formation_energy_eV_per_atom": -0.4, "energy_above_hull_meV_per_atom": 10, "cohesive_energy_eV_per_atom": 2.57, "band_gap_eV": 1.47, "gap_is_direct": false, "least_direct_gap_eV": 1.66, "density_g_per_cm3": 6.6, "volume_Å3_per_atom": 38.87, "magnetic_order": "none", "formation_energy_with_spin_orbit_eV_per_atom": -0.32, "band_gap_with_spin_orbit_eV": 0.45, "least_direct_gap_with_spin_orbit_eV": 0.63, "dimensions_of_bonding": 2, "is_polar": false, "nearest_neighbours_Å": {"Bi–Te": 3.03, "Bi–I": 3.28}, "neighbours": {"Bi": "3 Te at 3.03 Å and 3 I at 3.28 Å [BiTe₃I₃ octahedron, angles 83 to 94°]", "Te": "3 Bi at 3.03 Å", "I": "3 Bi at 3.28 Å"}, "lowest_mixture_of_other_formulas": [{"formula": "Bi3TeI7", "space_group": "P3m1", "share_of_atoms": 0.524, "formation_energy_eV_per_atom": -0.481, "structure_is_from": "Alexandria"}, {"formula": "Bi2Te3", "space_group": "R-3m", "share_of_atoms": 0.476, "formation_energy_eV_per_atom": -0.268, "structure_is_from": "the Materials Project"}], "energy_above_that_mixture_meV_per_atom": -21}, "measured": ["Measured on BiTeI (trigonal polar layered, P3m1): band gap 0.36 eV (optical spectroscopy).", "Measured on BiTeI (P-3m1): band gap 0.38 eV.", "Measured on BiTeI (P3m1): density 6.91 g/cm³ (experimental density).", "Measured on BiTeI (P3m1): density 6.91 g/cm³.", "Measured on BiTeI (P3m1): formation enthalpy -82.58 kJ/mol (298 K, EMF data of Aliev and Babanly 2008).", "Measured on BiTeI (P3m1): formation enthalpy -82.58 kJ/mol, or -0.2853 eV/atom (298 K, EMF data of Aliev and Babanly 2008).", "Measured on BiTeI (P3m1): optical gap 0.46 eV (E parallel to c, possibly direct transition).", "Measured on BiTeI (P3m1): optical gap 0.45 eV (295 K, indirect edge, includes participating phonon energy, absorption edge)."], "notes_on_the_results": {"notes": ["Through its 3 Te and 3 I, Bi shares edges with 6 Bi.", "The strongest bonds, judged by their lengths, form layers, and the shortest contact between those is Te–I at 4.08 Å.", "The crystal lies 10 meV per atom above another structure of this formula, one from the Materials Project in space group P3m1. That structure has a formation energy of −0.410 eV per atom and 38.4 Å³ per atom, and is listed with 3 atoms in its primitive cell. On its own mesh of k-points, that structure's gap is 1.5 eV in r²SCAN+rVV10. The Materials Project or the COD lists a sample in that space group.", "No moments survive from a start with parallel spins.", "The band gap is indirect, from a point near k = (0.09, 0, −0.39) to the zone-boundary point k = (0.5, 0, 0). The least direct gap lies at a point near k = (0.11, 0, −0.39). Here k is in the reciprocal axes of the conventional cell."]}, "run_times": {"relaxation_and_ground_state": ["The learned potential PET-MAD, first guess at the structure, which DFT may not use (6 atoms): 9 s on 4 vCPUs (Intel Xeon).", "r²SCAN+rVV10 single point, 2 runs (6 atoms): 9 s (24 k-points) and 16 s (48 k-points, spin-polarised) on 4 vCPUs (Intel Xeon).", "r²SCAN+rVV10 relaxation (6 atoms, 48 k-points, 7 steps): 19 s on 4 vCPUs (Intel Xeon).", "r²SCAN+rVV10 relaxation (6 atoms, 168 k-points, 5 steps): 8 s on 16 vCPUs (AMD EPYC).", "r²SCAN+rVV10 single point with band energies, 3 runs (6 atoms, 48 k-points): from 13 s (bands at 36 k-points) to 34 s (bands at 95 k-points) on 4 vCPUs (Intel Xeon), summing to 64 s.", "r²SCAN+rVV10+SOC single point with band energies, 2 runs (6 atoms, 24 k-points): 13 s (with a search for the band edges over many further k-points) and 16 s (bands at 16 k-points) on 16 vCPUs (Intel Xeon).", "Together these used 18 vCPU-minutes."]}}